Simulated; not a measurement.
{"formula": "Rb2Pt(CN)4", "space_group": "Imma", "property": "point defect", "of": {"defect": "interstitial N"}, "method": {"name": "r²SCAN supercell at one k-point, searched from several starting structures in PBEsol, corrected for its size, and set against HSE06's band edges", "program": "VASP 6.6.1, with our DFT code for the band edges and the permittivity, and pydefect 0.10.1 for the correction"}, "notes": ["Charges from +1 to −3 were calculated, in a supercell of 66 atoms whose images lie 11.2 Å apart. There, at one mean-value k-point, away from Γ, VASP relaxed 19 defect structures with PBEsol, and then, with r²SCAN, the best at each charge that the defect held. A relaxation stops, often at its first step in the second functional, once it is predicted to gain under 4 meV more in the first or 8 meV in the second, and that gain is counted. One that runs out of steps may have up to 50 meV left. The size correction (after Kumagai and Oba) uses a static permittivity of 4.6 to 5.6 by axis.", "The band edges are HSE06's, by our DFT code, 3.5 eV apart. Aligned by the mean electrostatic potential, HSE06's valence-band top lies 0.56 eV below r²SCAN's, and its conduction-band bottom 0.33 eV above r²SCAN's, whose gap is 2.60 eV with the supercell's settings. These values leave out spin–orbit coupling, which narrows the ground state's gap by 0.19 eV. Unless it is said below, a deep level stays put while those edges move, so its depth changes by that edge's shift.", "Each charge's spin was chosen at a k-point that splits degenerate levels, and in PBEsol unless another came close there, so a higher one may be the true one. Only its likeliest places were calculated, so a lower one may have been missed. Only the nearest neighbours are listed, so longer bonds may be left out.", "The remaining notes are on the crystal's structure and ground state.", "The gap in r²SCAN is typically 20 to 30% too narrow, by our tests.", "With spin–orbit coupling a gap in r²SCAN is usually too narrow, so it needn't be nearer the real one than the gap without."], "caution": "Some of these results are doubtful; see the notes after them.", "structure": {"cell": {"a": 7.435, "b": 11.167, "c": 11.184}, "sites": [["Rb", "4a", 0, 0, 0], ["Rb", "4e", 0, 0.25, 0.7221], ["Pt", "4c", 0.25, 0.25, 0.25], ["C", "8g", 0.25, 0.0727, 0.25], ["C", "8i", 0.2373, 0.25, 0.0733], ["N", "8g", 0.25, 0.5315, 0.25], ["N", "8i", 0.2206, 0.25, 0.9699]], "relaxed_in": "r²SCAN", "starting_structure": "a measured one from the Crystallography Open Database"}, "values": {"stable_charges": null, "transition_levels": null, "formation_energy_with_fermi_level_at_valence_band_top_eV": null, "formation_energy_with_fermi_level_in_mid_gap_eV": null}, "ground_state": {"method": "r²SCAN", "program": "our DFT code", "energy_above_hull_meV_per_atom": 0, "magnetic_order": "none"}, "notes_on_the_results": {"notes": ["The defect's levels aren't settled, since at a charge of −3 a run didn't finish or didn't settle.", "The study goes on without counting those runs of the defect, so none of the numbers below is settled. That leaves no calculated state at a charge of −3, though one there may be stable. It may lie far lower, so any formation energy below may be far too high, and any charge beyond those that were calculated is a guess. As the Fermi level rises through the gap, the defect's charge goes from 0 to −1. (0/−1) lies 2.35 eV above the valence-band top and 1.14 eV below the conduction-band bottom.", "At a charge of −1, it has 1 C at 1.25 Å, and one N atom has moved 0.8 Å away from it. At a charge of 0, with one unpaired electron and 76% of the atoms' spin on two N, it has 1 C at 1.25 Å and 1 Pt at 2.00 Å, and one C atom has moved 0.7 Å off its site.", "Formation energy, not settled: 2.23 eV with the Fermi level in mid-gap (2.23 eV at the valence-band top and 1.09 eV at the conduction-band bottom), with a chemical potential, counted from the element at 0 K, of −0.09 eV for N, in equilibrium with elemental C, elemental Pt and solid Rb₂CN₂ from the Materials Project. By these energies the crystal can't form from N₂ at 1000 K and 1 bar (−1.03 eV for N), so the growth that needs the least of that gas is taken, whether or not it is the best.", "At a charge of −1 the defect can capture a hole from the valence-band top, which frees 2.35 eV. Its luminescence isn't settled, since its levels aren't, so these numbers are only for information. The atoms then move, by 5.1 amu^½ Å in mass-weighted distance, and give 0.67 eV to phonons, so the emission peaks at 1.67 eV. Of that relaxation, 0.34 eV is the correction for the cell's size, mostly for the ions' polarisation beyond it. The motion and its forces are only those within the cell. By the forces that set off that motion, the phonons' mean energy is 40 meV, and so the Huang–Rhys factor is 17. That makes the band 0.39 eV wide at half its height in the cold, and 0.48 eV at 300 K. The two states' parabolas cross 1.0 eV up, which is the classical barrier to capture without light. Any error in HSE06's gap passes into these energies.", "At a charge of −3 at least one starting structure didn't settle, or rearranged the whole cell, and is left out."], "on_the_method": {"known_error": "This sort of defect wasn't checked systematically, but donors' levels deeper than 0.1 eV were 0.4 eV from measured ones on average, and anion vacancies' 0.6 eV; formation energies were 0.5 eV off for Schottky and Frenkel pairs, nearly all in halides, and a like calculation of neutral oxygen vacancies was 0.8 eV off."}}, "run_times": {"this_property": ["Our DFT code, HSE06 single point with band energies (22 atoms, 3×3×3 k-mesh, bands at 1 k-point): 1.8 min on 16 vCPUs (AMD EPYC).", "Our DFT code, r²SCAN single point with band energies (22 atoms, 45 k-points, bands at 4 k-points): 14 s on 4 vCPUs (AMD EPYC).", "Our DFT code, r²SCAN DFPT Γ-point phonons, permittivity and Born charges with their ground state (22 atoms, 32 k-points, further k-points of its own for the field's response): 7 s on one H100 GPU.", "pydefect, finite-size charge corrections, 20 runs: 2 to 3 s each on 4 vCPUs (AMD EPYC), summing to 43 s.", "Its runs, timed or not, include those on the perfect crystal, and any on an element, but not those behind its hull of competing phases."]}}